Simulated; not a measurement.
{"formula": "RuBe2", "space_group": "P6_3/mmc", "property": "Bader charges", "method": {"name": "r²SCAN, with Bader's analysis of the density", "program": "our DFT code", "known_error": "In our tests on over 100 crystals, our DFT code's and VASP's mean charges of an element differed by 0.01 e in the median, and by about 0.3 e at most, in perchlorates, where our DFT code's match a calculation with all the electrons."}, "notes": ["A Bader charge is not an oxidation state: in a salt it's usually smaller, and in an alloy it also counts how the atoms share the space.", "Our own script averages the atoms' charges, and gives any maximum of the density on a bond between two like atoms of a non-metal or metalloid to those atoms.", "Electrons between the atoms, as in an electride, count as an atom's unless the density has a maximum there.", "The remaining notes are on the crystal's structure and ground state.", "A real form can lie above another if it is made at high pressure or temperature. DFT can also misrank two forms, as r²SCAN puts rutile above anatase, and hcp Co above bcc."], "caution": "The crystal's structure or ground state is in some doubt; see the notes after the results.", "structure": {"cell": {"a": 4.322, "c": 7.016}, "sites": [["Ru", "4f", "1/3", "2/3", 0.0617], ["Be", "2a", 0, 0, 0], ["Be", "6h", 0.8308, 0.6616, 0.25]], "relaxed_in": "r²SCAN", "starting_structure": "a calculated one from the Materials Project"}, "values": {"mean_charges_e": {"Ru": -1.57, "Be": 1.46}, "mean_basin_volumes_Å3": {"Ru": 19.1, "Be": 2.3}, "electrons_outside_the_atoms_per_formula_unit": 1.34}, "ground_state": {"method": "r²SCAN", "program": "our DFT code", "energy_above_hull_meV_per_atom": 91, "magnetic_order": "ferromagnetic", "kind_of_order_is_decided_in_this_method": false}, "notes_on_the_results": {"notes": ["The density has maxima away from the nuclei, whose 1.34 electrons per formula unit belong to no atom.", "The basins leave out 17% of the cell, where the density is under 0.001 electrons per bohr³ or belongs to no atom.", "The remaining notes are on the crystal's structure and ground state.", "The crystal lies 91 meV per atom above another structure of this formula, one from our own calculations in space group P-62m.", "The magnetic order is undecided, since the lowest states are too close to rank with confidence. DFT often gives a metal weak moments that the real one lacks, so this one's may not be real.", "The ground state leaves out spin–orbit coupling, which is strong on Ru, and can change or remove the moments, and with them the order and any gap."]}, "run_times": {"this_property": ["Our DFT code, r²SCAN single point with Bader charges (12 atoms, 1,008 k-points, spin-polarised): 30 s on 16 vCPUs (AMD EPYC)."]}}